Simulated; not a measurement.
{"reaction": "In(acac) + H2O → In(OH) + Hacac", "what": "Exchange of acac in (acetylacetonato)indium with H2O, in the gas", "ligands": {"acac": "acetylacetonato", "OH": "hydroxo"}, "about": "Each species is calculated as one uncharged molecule in vacuum, in its lowest form found, whatever its form in a real solid, liquid or vapour. Molecules are chosen to fill series, and some have never been made.", "series": ["Exchange of acac in M(acac) with H2O, in the gas", "Exchange of X in InX with H2O, in the gas"], "method": {"program": "The DFT code, in Gaussian basis sets, with all electrons and scalar relativity (X2C).", "structures": "Shapes, conformers and spins were searched with the learned potential OrbMol-v2. The lowest few of each spin were then relaxed in PBE0-D3(BJ), which also gave the harmonic vibrations. That used x2c-TZVPPall on C and H, and the energies' basis on other atoms.", "energies": "Single points on those structures, each with a search for lower electronic states, in x2c-TZVPPall (quadruple zeta from K on) with added diffuse functions, and with no counterpoise correction. Open shells are unrestricted, and so is a singlet where that lowers it. Each species has the spin that is lowest in ωB97M-V, which is the main method. ωB97M(2) is a double hybrid.", "CCSD(T)": "On restricted Hartree–Fock orbitals, in x2c-TZVPPall, plus MP2's change on going to x2c-QZVPPall with added diffuse functions. Hf to Hg instead have cc-pwCVTZ-PP and cc-pwCVQZ-PP, with core potentials. The valence is correlated, with any shells just under it, and the rest is frozen. It isn't extrapolated to a complete basis.", "thermal_terms": "An ideal gas at 1 bar, of rigid rotors with PBE0-D3(BJ)'s unscaled harmonic vibrations. The entropy of modes under about 100 cm⁻¹ is damped by Grimme's formula. Only one conformer counts, so entropies and free energies of floppy molecules are rough. All the methods share these terms, and the spin–orbit shift.", "charges_and_bond_orders": "Intrinsic charges and spin populations come from the DFT code's own form of intrinsic atomic orbitals, and bond orders are Wiberg–Mayer indices in similar orbitals.", "spin_orbit_coupling": "Its shift is that of self-consistent two-component PBE0, in a triple-zeta basis with spin–orbit core potentials on heavy atoms. A light degenerate radical has its first-order lowering instead, and a free F, Cl or Br atom has its hydride's shift plus that lowering (an atom's from the DFT code's built-in PBE atom)."}, "check_against_measurements": "This reaction counts as unchecked, as the check had too few cases like it. On 30 measured exchange enthalpies (nearly all the mean, per ligand, of replacing all of a centre's halides, methyls or hydrides with HF or water), ωB97M-V is off by a mean of 5 kJ/mol (11%), and passes the marks that were set beforehand.", "check_of_the_search": "Of 139 random reactions that were searched again, with 2.5 times the effort and other random starts, 0 of 263 species and 2 of 32 saddles came out over 4 kJ/mol lower. The largest fall in a barrier was 41 kJ/mol (13%). The reaction enthalpies moved by a mean of 0.1 kJ/mol (0.04%). That leaves out 1 whose repeat hadn't ended.", "products_less_reactants": {"enthalpy_at_298_K_kJ_per_mol": {"ωB97M-V": 72.9, "PBE0-D3(BJ)": 69.4, "r²SCAN-D4": 71.5, "ωB97M(2)": 73.0, "CCSD(T)": 74.7}, "agreement": "The 5 values agree on its sign. They span 5 kJ/mol, or 7% of ωB97M-V's.", "its_parts_kJ_per_mol": {"ωB97M-V electronic energy": 74.5, "spin–orbit shift": -0.2, "PBE0-D3(BJ) zero-point energy": 2.3, "heating to 298 K": -3.6}, "PBE0-D3(BJ)_entropy_at_298_K_J_per_mol_K": 28, "ωB97M-V_Gibbs_energy_at_1_bar_kJ_per_mol": {"298 K": 65, "500 K": 58, "700 K": 52}, "D3(BJ)_dispersion's_part_of_PBE0's_value_kJ_per_mol": 4.8}, "barrier": {"path": "One step, in the reactant's spin, in which one molecule of the co-reactant binds to the centre, and passes a hydrogen to the leaving ligand's donor atom. No other mechanism was searched, and one may be faster. Any complex of the two reactants isn't calculated here. Where a Lewis acid meets a base such as NH3 or H2O, the barrier from their complex can be higher by 100 kJ/mol or more.", "no_result": "In 48 tries the learned potential OrbMol-v2 found no saddle point that joins these reactants and products. That doesn't show that there is none."}, "species": [{"species": "In(acac)", "name": "(acetylacetonato)indium", "formula": "C5H7InO2", "spin": "singlet", "spins_tried": ["singlet", "triplet"], "starts_relaxed": {"by the learned potential": 30, "by DFT, until clearly higher": 2}, "in_PBE0-D3(BJ)": {"bonds_to_the_centre": [{"ligand": "acac", "count": 1, "binds": "by 2 of its 2 possible donor atoms", "distances_Å": {"In–O": [2.236, 2.236]}, "sum_of_those_bonds'_orders": 0.85, "ligand's_intrinsic_charge_e": -0.51}], "angles_degrees": {"O–In–O": [80]}, "centre's_charge_e": {"intrinsic": 0.51, "Bader": 0.76}, "dipole_moment_D": 1.73, "highest_filled_level_eV": -6.55, "orbital_gap_eV": 5.37, "zero_point_energy_kJ_per_mol": 293.3, "entropy_at_298_K_J_per_mol_K": 407, "strongest_harmonic_infrared_bands_[cm⁻¹,km/mol]": [[1438, 250], [1471, 86], [1493, 69], [1574, 444], [1649, 658]], "atoms_Å": "In 0.000 0.000 0.000; C 4.473 -0.646 -0.495; C 3.105 -0.115 -0.811; O 2.185 -0.474 -0.020; C 2.950 0.717 -1.926; C 1.752 1.295 -2.360; C 1.774 2.164 -3.584; O 0.620 1.156 -1.811; H 4.752 -0.334 0.513; H 4.438 -1.738 -0.493; H 5.230 -0.310 -1.201; H 3.837 0.932 -2.504; H 1.399 3.156 -3.322; H 1.089 1.750 -4.326; H 2.768 2.255 -4.018"}}, {"species": "H2O", "name": "water", "formula": "H2O", "smiles": "O", "spin": "singlet"}, {"species": "In(OH)", "name": "hydroxoindium", "formula": "HInO", "spin": "singlet", "spins_tried": ["singlet", "triplet"], "starts_relaxed": {"by the learned potential": 14, "by DFT, until clearly higher": 6}, "in_PBE0-D3(BJ)": {"bonds_to_the_centre": [{"ligand": "OH", "count": 1, "distances_Å": {"In–O": 2.022}, "bond_order": 0.86, "relaxed_force_constant_N_per_m": 235, "ligand's_intrinsic_charge_e": -0.54}], "centre's_charge_e": {"intrinsic": 0.55, "Bader": 0.71}, "dipole_moment_D": 1.95, "highest_filled_level_eV": -6.8, "orbital_gap_eV": 5.38, "zero_point_energy_kJ_per_mol": 29.4, "entropy_at_298_K_J_per_mol_K": 256, "strongest_harmonic_infrared_bands_[cm⁻¹,km/mol]": [[456, 91], [547, 93], [3920, 34]], "atoms_Å": "In 0.000 0.000 0.000; O -0.841 1.158 -1.429; H -0.394 1.818 -1.960"}}, {"species": "Hacac", "name": "acetylacetone (enol)", "formula": "C5H8O2", "smiles": "CC(=O)/C=C(/C)O", "spin": "singlet"}], "run_times": ["search over shapes, conformers and spins, with the learned potential OrbMol-v2, 4 runs (3 to 15 atoms): 10 to 66 s each on 4 vCPUs (AMD EPYC).", "PBE0-D3(BJ) relaxations and vibrations, in the DFT code (15 atoms): 185 s on 8 vCPUs (AMD EPYC).", "single points in four functionals, with PBE0's charges and bond orders, in the DFT code (15 atoms): 138 s on 8 vCPUs (AMD EPYC).", "PBE0-D3(BJ) relaxations and vibrations, in the DFT code, 3 runs (3 to 15 atoms): 7 to 111 s each on 4 vCPUs (AMD EPYC).", "single points in four functionals, with PBE0's charges and bond orders, in the DFT code, 3 runs (3 to 15 atoms): 13 to 66 s each on 4 vCPUs (AMD EPYC).", "PBE0 single points without and with spin–orbit coupling, in the DFT code, 4 runs (3 to 15 atoms): 3 to 17 s each on 4 vCPUs (AMD EPYC).", "CCSD(T) in a triple-zeta basis, and MP2 in a quadruple-zeta one, in the DFT code, 2 runs (15 atoms): 54 to 299 s each on 16 vCPUs (AMD EPYC).", "CCSD(T) in a triple-zeta basis, and MP2 in a quadruple-zeta one, in the DFT code, 2 runs (3 atoms): 3 to 7 s each on 4 vCPUs (AMD EPYC).", "search for the saddle point, with the learned potential OrbMol-v2 (18 atoms): 859 s on 4 vCPUs (AMD EPYC)."]}